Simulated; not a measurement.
{"formula": "GaSnON", "space_group": "Pca2_1", "property": "spontaneous polarisation and its reversal", "method": {"name": "r²SCAN+rVV10, by the Berry phase along a path from a relaxed non-polar structure, at 0 K", "program": "The DFT code, with our own scripts for that structure, the path, the branch and the barrier", "known_error": "In our tests on 22 ferroelectric phases, the polarisation at 0 K was typically 28% from the one measured at finite temperature and usually too high, by half or more in all five with barriers under 5 meV per atom. At worst it was 6.6 times the measured one in SrBi₂Ta₂O₉ and 3.5 times in Sn₂P₂S₆, or 1.9 and 2.3 times other published values, which we took up only after seeing those misses. No measurement tests the barrier or the field."}, "notes": ["The polarisation is the change from the reference, a non-polar structure halfway to the reversed crystal, on the one branch that the Berry phase follows over 7 points of a path from there to the crystal, which are interpolated and not relaxed. It is the charge that this route carries, and one that moves other atoms, or turns whole molecules, can give another size or the opposite sign.", "The reference was relaxed with its symmetry held, and is given with its own axes, origin and order of sites.", "The shifts of the crystal's sites run from the reference to the crystal, and are measured from the mean of the O atoms.", "The reference is the top of the path. Another route could be easier.", "The ideal field comes from the path's steepest slope of the energy against the polarisation, with the whole crystal turning over at once. Real crystals switch at far lower fields, by moving the walls between domains, if they don't break down first.", "Of four far references that were found, DFT was given only the two that a learned potential, PET-OMat, chose after relaxing each itself. No value here is the potential's.", "References were sought only in the crystal's primitive cell. An antipolar order that needs a larger cell wasn't tried, and could lie far lower, even below the crystal.", "Where a cation has a lone pair, as Pb, Bi and Sn can, r²SCAN can greatly overstate the polar distortion, as it did in PbTiO₃ and Sn₂P₂S₆.", "The values leave out spin–orbit coupling.", "The remaining notes are on the crystal's structure and ground state.", "The gap in r²SCAN+rVV10 is typically 20 to 30% too narrow, by our tests."], "caution": "Some of these results are doubtful; see the notes after them.", "structure": {"cell": {"a": 5.531, "b": 8.757, "c": 5.156}, "sites": [["Ga", "4a", 0.0777, 0.0803, 0], ["Sn", "4a", 0.0429, 0.6787, 0.0132], ["O", "4a", 0.1057, 0.7534, 0.6279], ["N", "4a", 0.0955, 0.0962, 0.6267]], "relaxed_in": "r²SCAN+rVV10", "starting_structure": "a calculated one from the Open Quantum Materials Database"}, "values": {"spontaneous_polarisation_μC_per_cm2": 91.6, "switching_barrier_upper_bound_meV_per_atom": 143, "polar_well_depth_upper_bound_meV_per_atom": 143, "ideal_switching_field_upper_bound_MV_per_cm": 29.1, "its_components_along_the_axes_μC_per_cm2": {"c": -91.6}, "quanta_between_branches_μC_per_cm2": {"c": 33.1}, "shifts_along_the_polarisation_Å": {"Ga": 0.66, "Sn": 0.59, "O": 0.0, "N": 0.01}, "reference_band_gap_eV": 2.15, "reference_energy_above_the_crystal_meV_per_atom": 143, "reference_structure": {"space_group": "Pbcm", "cell": {"a": 9.132, "b": 5.72, "c": 4.546}, "sites": [["Ga", "4d", 0.0848, 0.0752, 0.25], ["Sn", "4d", 0.322, 0.535, 0.25], ["O", "4d", 0.2581, 0.8964, 0.25], ["N", "4d", 0.0973, 0.4093, 0.25]]}}, "ground_state": {"method": "r²SCAN+rVV10", "program": "dft", "energy_above_hull_meV_per_atom": 76, "magnetic_order": "none"}, "notes_on_the_results": {"notes": ["The path has a gap at every point that was calculated.", "Another reference, in space group P4/nmm, lies 360 meV per atom above the crystal. Its unrelaxed path's barrier is 360 meV per atom. It gives the same polarisation.", "The search went on to far references, which take a large shear, or a shift of over 1.2 Å for some atom or 0.56 Å as a root mean square. Their paths' values are printed only for comparison, since a real crystal may well not switch by so long a route.", "A far one, in space group P2/c, lies 389 meV per atom above the crystal. Its unrelaxed path's barrier is 552 meV per atom, and it carries 73.8 μC/cm².", "A far one, in space group P2/c, lies 585 meV per atom above the crystal. It gives no polarisation, since it has no gap, or one under 0.15 eV, in r²SCAN+rVV10 (whose gaps are usually too narrow)."]}, "run_times": {"this_property": ["r²SCAN+rVV10 relaxation, 12 runs (16 atoms): from 5 s (192 k-points, 2 steps) to 68 s (168 k-points, 11 steps) on 16 vCPUs, summing to 4.7 min.", "r²SCAN+rVV10 single point with band energies, 4 runs (16 atoms): from 10 s (100 k-points, bands at 15 k-points) to 25 s (100 k-points, bands at 174 k-points) on 16 vCPUs (Intel Xeon), summing to 60 s.", "r²SCAN+rVV10 single point with band energies, 6 runs: from 8 s (8 atoms, 100 k-points, bands at 10 k-points) to 26 s (16 atoms, 48 k-points, bands at 29 k-points) on 4 vCPUs (Intel Xeon), summing to 85 s.", "r²SCAN+rVV10 single point with Berry-phase polarisation, 24 runs (16 atoms): from 7 s (192 k-points) to 26 s (210 k-points) on 16 vCPUs, summing to 6.7 min.", "r²SCAN+rVV10 single point with Berry-phase polarisation, 7 runs (16 atoms, 196 k-points): 23 to 56 s each on 4 vCPUs (Intel Xeon), summing to 5.3 min.", "r²SCAN+rVV10 single point (8 atoms, 384 k-points): 9 s on 4 vCPUs (Intel Xeon).", "The learned potential PET-OMat, screening of polarisation-switching paths (16 atoms, 4 paths): 34 s on 4 vCPUs (AMD EPYC).", "Together these used 3.8 vCPU-hours."]}}